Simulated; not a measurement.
{"formula": "C24H26N8", "space_group": "P-1", "property": "relaxed structure and formation energy", "method": {"name": "r²SCAN+rVV10", "program": "dft", "known_error": "On molecular and organic crystals with hydrogen in our tests, none with a Hubbard U, it put 14 formation energies 0.1 eV per atom below their measured enthalpies, and made volumes 5% too small, on average. Its competing phases and elements may have used any of our builds. Put on one zero, their energies agreed within 0.13 meV per atom in nine of ten, but about one magnetic run in fifty ended in another state."}, "notes": ["The hull is built from a list of measured and predicted phases of these elements, in the same method. Most of those were relaxed by a learned potential and then loosely by DFT, which in a few left the potential's cell as it was.", "The formation energy leaves out zero-point energy, which matters with so much hydrogen.", "The cohesive energy is relative to free atoms, and not to free molecules.", "An organic compound can lie far above the hull and still keep, since its bonds change only over high barriers.", "The groups are judged by their atoms' distances, and leave out bonds to metals.", "A label such as C1 counts that element's sites, in the structure's order.", "The formation energy is relative to graphite, H₂ molecules and N₂ molecules.", "Our list of phases has no other structure of this formula, so none was compared.", "In a crystal of molecules, the gap in r²SCAN+rVV10 was typically 35 to 45% narrower than by G₀W₀ in our tests."], "values": {"formation_energy_eV_per_atom": -0.002, "energy_above_hull_meV_per_atom": 210, "cohesive_energy_eV_per_atom": 4.9, "band_gap_eV": 2.53, "gap_is_direct": false, "least_direct_gap_eV": 2.56, "density_g_per_cm3": 1.39, "volume_Å3_per_atom": 8.8, "magnetic_order": "none", "covalent_groups_of_non_metals_per_formula_unit": {"C24H26N8": 1}, "dimensions_of_bonding": 0, "is_polar": false, "nearest_neighbours_Å": {"C–H": 1.08, "C–N": 1.32}, "neighbours": {"C1": "2 N at 1.33 and 1.34 Å (125° apart) and 1 C at 1.48 Å", "C2, C4, C5 and C12": "1 N at 1.32 to 1.34 Å and 2 C at 1.40 to 1.50 Å", "C3, C7 and C10": "1 H at 1.08 to 1.09 Å and 2 C at 1.38 to 1.40 Å (C–C–C 119°)", "C6 and C9": "2 H at 1.09 to 1.10 Å (106 to 107° apart) and 2 C at 1.50 to 1.53 Å (C–C–C 113 to 114°)", "C8 and C11": "3 H at 1.09 Å and 1 C at 1.52 to 1.53 Å", "H1, H2, H3, H4, H5, H6, H7, H8, H9, H10, H11, H12 and H13": "1 C at 1.08 to 1.10 Å", "N1 and N3": "1 C at 1.33 Å and 1 N at 1.33 Å (C–N–N 118 to 121°)", "N2 and N4": "2 C at 1.32 to 1.34 Å (117 to 118° apart)"}, "lowest_mixture_of_other_formulas": [{"formula": "NH3", "space_group": "P2_13", "share_of_atoms": 0.552, "formation_energy_eV_per_atom": -0.365, "structure_is_from": "the Materials Project"}, {"formula": "C", "share_of_atoms": 0.405}, {"formula": "CH4", "space_group": "I-43m", "share_of_atoms": 0.043, "formation_energy_eV_per_atom": -0.258, "structure_is_from": "the Materials Project"}], "energy_above_that_mixture_meV_per_atom": 210}, "structure": {"cell": {"a": 7.771, "b": 8.33, "c": 8.688, "alpha": 113.69, "beta": 97.21, "gamma": 89.38}, "sites": [["C", "2i", 0.0666, 0.2215, 0.2403], ["C", "2i", 0.1195, 0.6827, 0.5072], ["C", "2i", 0.1057, 0.1824, 0.9472], ["C", "2i", 0.1827, 0.6625, 0.6582], ["C", "2i", 0.1697, 0.1626, 0.096], ["C", "2i", 0.2179, 0.6372, 0.3588], ["C", "2i", 0.2045, 0.1268, 0.8141], ["C", "2i", 0.3376, 0.789, 0.3728], ["C", "2i", 0.3556, 0.5889, 0.6822], ["C", "2i", 0.3621, 0.0535, 0.8337], ["C", "2i", 0.3904, 0.5629, 0.8464], ["C", "2i", 0.4158, 0.0382, 0.9866], ["H", "2i", -0.0191, 0.2392, 0.9383], ["H", "2i", 0.1223, 0.6009, 0.2454], ["H", "2i", 0.1585, 0.1429, 0.698], ["H", "2i", 0.2666, 0.9087, 0.3951], ["H", "2i", 0.294, 0.5222, 0.3448], ["H", "2i", 0.3059, 0.4573, 0.8427], ["H", "2i", 0.3637, 0.4645, 0.5729], ["H", "2i", 0.3924, 0.7546, 0.2546], ["H", "2i", 0.3661, 0.6814, 0.9544], ["H", "2i", 0.446, 0.8166, 0.4742], ["H", "2i", 0.4452, 0.0089, 0.7351], ["H", "2i", 0.4555, 0.6783, 0.6768], ["H", "2i", 0.525, 0.5299, 0.8675], ["N", "2i", 0.0372, 0.2557, 0.5092], ["N", "2i", 0.0863, 0.7102, 0.7828], ["N", "2i", 0.1328, 0.2056, 0.3825], ["N", "2i", 0.3215, 0.0918, 0.1153]], "relaxed_in": "r²SCAN+rVV10", "before_relaxation": {"source": "a measured one from the Crystallography Open Database", "space_group": "P-1", "cell": {"a": 7.881, "b": 8.831, "c": 8.889, "alpha": 112.13, "beta": 96.06, "gamma": 90.19}, "sites": [["C", "2i", 0.0724, 0.2207, 0.238], ["C", "2i", 0.1091, 0.6925, 0.5161], ["C", "2i", 0.1193, 0.1785, 0.9502], ["C", "2i", 0.1743, 0.671, 0.6601], ["C", "2i", 0.176, 0.1611, 0.0952], ["C", "2i", 0.2067, 0.6472, 0.3651], ["C", "2i", 0.2165, 0.1258, 0.8205], ["C", "2i", 0.3178, 0.7869, 0.3673], ["C", "2i", 0.3393, 0.5922, 0.6818], ["C", "2i", 0.3663, 0.0527, 0.8375], ["C", "2i", 0.3737, 0.563, 0.8399], ["C", "2i", 0.413, 0.0411, 0.9855], ["H", "2i", 0.0156, 0.2258, 0.9397], ["H", "2i", 0.1251, 0.6118, 0.2675], ["H", "2i", 0.1807, 0.1397, 0.7236], ["H", "2i", 0.2537, 0.884, 0.3942], ["H", "2i", 0.2774, 0.5561, 0.3597], ["H", "2i", 0.2958, 0.4781, 0.8377], ["H", "2i", 0.3398, 0.4879, 0.5909], ["H", "2i", 0.3554, 0.7608, 0.2615], ["H", "2i", 0.358, 0.662, 0.9308], ["H", "2i", 0.4152, 0.8052, 0.4476], ["H", "2i", 0.4335, 0.0127, 0.7522], ["H", "2i", 0.4328, 0.6608, 0.6759], ["H", "2i", 0.4889, 0.5304, 0.8511], ["N", "2i", 0.0409, 0.2486, 0.5047], ["N", "2i", 0.0773, 0.7151, 0.7818], ["N", "2i", 0.1382, 0.1994, 0.3741], ["N", "2i", 0.3241, 0.0897, 0.1147]]}}, "measured": ["Measured at an unlisted temperature: a = 7.881 Å, b = 8.831 Å, c = 8.889 Å, α = 112.13°, β = 96.06° and γ = 90.19° (Foreman et al., Dalton transactions, 2006; COD 7006484). The relaxed volume is 10.3% smaller. In the measured cell, the relaxed fractional coordinates put every atom but H within 0.16 Å of its measured place, and every H within 0.32 Å. A measured place of H is often rough, above all where it was found with X-rays, which hardly see H and put it too near the atom that it is bonded to."], "notes_on_the_results": {"notes": ["DFT reaches this structure both by itself and after a learned potential has taken the relaxation's first steps. No distortion of lower symmetry was looked for, except any that an order of spins or orbitals brings, so the crystal may be unstable against one.", "Its volume ends 10% smaller than in the measured structure from which it began. The calculation leaves out thermal and zero-point expansion.", "The strongest bonds, judged by their lengths, form separate C₂₄H₂₆N₈ groups, and the shortest contact between those is H–H at 2.19 Å. Between atoms other than H it is C–C at 3.23 Å.", "No moments survive from a start with parallel spins.", "The band gap is indirect, from the zone-boundary point k = (0.5, 0.5, −0.5) to a point near k = (0.48, 0.14, −0.09). The least direct gap lies at a point near k = (0.15, −0.12, 0.51). Here k is in the reciprocal axes of the conventional cell."]}, "run_times": {"relaxation_and_ground_state": ["The learned potential PET-MAD, first guess at the structure, which DFT may not use (58 atoms): 28 s on 4 vCPUs (Intel Xeon).", "r²SCAN+rVV10 single point, 2 runs (58 atoms, 18 k-points, spin-polarised): 11 to 12 s each on 16 vCPUs (AMD EPYC).", "r²SCAN+rVV10 relaxation, 6 runs (58 atoms): from 9 s (3×3×3 k-mesh, 2 steps) to 32 s (18 k-points, 18 steps) on 16 vCPUs (AMD EPYC), summing to 2.1 min.", "r²SCAN+rVV10 single point with band energies, 3 runs (58 atoms, 3×3×3 k-mesh): from 20 s (bands at 84 k-points) to 27 s (bands at 108 k-points) on 16 vCPUs (AMD EPYC), summing to 67 s.", "Together these used 59 vCPU-minutes."]}}